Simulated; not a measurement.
{"formula": "Na2TbScSe4", "space_group": "P2/m", "property": "band gap", "method": {"name": "HSE06, without phonons or spin–orbit coupling", "program": "our DFT code", "known_error": "In our tests on six semiconductors with 4f electrons in the core, HSE06's gap was narrower than the measured one, mostly an edge of absorption, by 0.35 eV on average and by up to 0.6."}, "notes": ["Real 4f levels can lie within the gap, and absorb light below it.", "Coordinates of k are in the reciprocal axes of the conventional cell.", "The remaining notes are on the crystal's structure and ground state.", "Tb is calculated as trivalent, with its 4f electrons held in the core, so their moment and levels are left out. Its PAW file is pslibrary's, regenerated with an added f projector that was set by agreement with VASP."], "values": {"band_gap_eV": 2.36, "gap_type": "indirect, but nearly direct", "valence_top_at": "Γ", "conduction_bottom_at": "zone-boundary point k = (0.5, 0.5, −0.5)", "least_direct_gap_eV": 2.37, "least_direct_gap_at": "Γ"}, "structure": {"cell": {"a": 6.996, "b": 4.039, "c": 7.287, "beta": 108.66}, "sites": [["Na", "1a", 0, 0, 0], ["Na", "1e", 0.5, 0.5, 0], ["Tb", "1f", 0, 0.5, 0.5], ["Sc", "1g", 0.5, 0, 0.5], ["Se", "2m", 0.2545, 0, 0.7287], ["Se", "2n", 0.2701, 0.5, 0.2776]], "relaxed_in": "r²SCAN", "starting_structure": "a calculated one from the Alexandria database"}, "ground_state": {"method": "r²SCAN", "program": "our DFT code", "energy_above_hull_meV_per_atom": 12, "band_gap_eV": 1.84, "magnetic_order_without_4f_moments": "none"}, "run_times": {"this_property": ["Our DFT code, HSE06 single point with band energies (8 atoms, 54 k-points, bands at 4 k-points): 67 s on 16 vCPUs (Intel Xeon)."]}}